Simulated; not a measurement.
{"formula": "Li3NbO4", "space_group": "P2/c", "property": "point defect", "of": {"defect": "Nb vacancy"}, "method": {"name": "r²SCAN supercell at one k-point, searched from several starting structures in PBEsol, relaxed in VASP, given its energies by single points in our DFT code, corrected for its size, and set against HSE06's band edges", "program": "VASP 6.6.1 for the supercells' structures, with our DFT code for their energies, our DFT code for the band edges and the permittivity, and pydefect 0.10.1 for the correction", "known_error": "This sort of defect wasn't checked systematically, but donors' levels deeper than 0.1 eV were 0.4 eV from measured ones on average, and anion vacancies' 0.6 eV; formation energies were 0.5 eV off for Schottky and Frenkel pairs, nearly all in halides, and a like calculation of neutral oxygen vacancies was 0.8 eV off. All those tests but the oxygen vacancies' had VASP's energies for the supercells, and not our DFT code's. The cells weren't relaxed again in our DFT code, which would usually change the energies only slightly."}, "notes": ["Charges from +3 to −5 were calculated, in a supercell of 96 atoms whose images lie 9.8 Å apart. There, at one mean-value k-point, away from Γ, VASP relaxed 81 defect structures with PBEsol, and then, with r²SCAN, the best at each charge that the defect held. A relaxation stops, often at its first step in the second functional, once it is predicted to gain under 4 meV more in the first or 8 meV in the second, and that gain is counted. One that runs out of steps may have up to 50 meV left. The size correction (after Kumagai and Oba) uses a static permittivity of 15 to 29 by axis.", "The remaining notes are on the crystal's structure and ground state.", "In a wide-gap oxide of Ti, V, Nb, Ta, Mo or W, the gap in r²SCAN is typically 0 to 15% below the measured edge of absorption, by our tests."], "caution": "Some of these results are doubtful; see the notes after them.", "values": {"host_band_gap_eV": 5.48, "stable_charges": null, "transition_levels": [{"charges": "0/-1", "above_valence_band_eV": 2.07, "below_conduction_band_eV": 3.41}, {"charges": "-1/-2", "above_valence_band_eV": 2.41, "below_conduction_band_eV": 3.07}, {"charges": "-2/-4", "above_valence_band_eV": null, "below_conduction_band_eV": null}, {"charges": "-4/-5", "above_valence_band_eV": 3.61, "below_conduction_band_eV": 1.87}], "formation_energy_with_fermi_level_at_valence_band_top_eV": {"0": 5.04, "-1": 7.11, "-2": 9.52, "-3": null, "-4": null, "-5": null}, "formation_energy_with_fermi_level_in_mid_gap_eV": 4.04, "growth_for_these_energies": {"favours_the_defect": "most", "chemical_potentials_from_elements_at_0_K_eV": {"Nb": -8.79}, "in_equilibrium_with": ["O₂ gas at 1000 K and 1 bar", "solid Li₈Nb₂O₉ from the Materials Project"]}, "opposite_growth": {"chemical_potentials_from_elements_at_0_K_eV": {"Nb": -0.9}, "in_equilibrium_with": ["solid Li₈Nb₂O₉ from the Materials Project", "solid LiNbO₂ from the Materials Project"], "adds_to_formation_energy_eV": 7.89}, "unpaired_electrons": {"0": 1, "-1": 0, "-2": 1, "-4": null, "-5": null}}, "structure": {"cell": {"a": 5.11, "b": 6.009, "c": 5.109, "beta": 108.78}, "sites": [["Li", "2e", 0, 0.0884, 0.25], ["Li", "2e", 0, 0.6283, 0.25], ["Li", "2f", 0.5, 0.8713, 0.25], ["Nb", "2f", 0.5, 0.3416, 0.25], ["O", "4g", 0.257, 0.136, 0.0172], ["O", "4g", 0.2749, 0.3901, 0.4976]], "relaxed_in": "r²SCAN", "starting_structure": "a calculated one from the Open Quantum Materials Database"}, "ground_state": {"method": "r²SCAN", "program": "our DFT code", "energy_above_hull_meV_per_atom": 6, "magnetic_order": "none"}, "notes_on_the_results": {"notes": ["Aligned by the mean electrostatic potential, HSE06's valence-band top lies 0.76 eV below r²SCAN's, and its conduction-band bottom 0.40 eV above r²SCAN's, whose gap is 4.32 eV with the supercell's settings. Unless it is said below, a deep level stays put while those edges move, so its depth changes by that edge's shift.", "The formation energies and levels are from single points in our DFT code with r²SCAN, at the same k-point, on the structures that VASP relaxed: the perfect cell's and the defect's at charges of +3, +2, +1, 0, −1, −2, −3, −4 and −5. The elements' energies are our DFT code's too, as the chemical potentials are. The structures, the spins, the orbitals that decide which states count and the relaxation that follows a capture are VASP's. So are r²SCAN's own gap and band edges above.", "At a charge of −5, its 6 nearest O (at first 1.88 to 2.15 Å away) move about 0.2 Å outwards. At a charge of −4, with one unpaired electron and 88% of the atoms' spin on two O, its 6 nearest O (at first 1.88 to 2.15 Å away) move about 0.2 Å outwards. At a charge of −2, with one unpaired electron and 93% of the atoms' spin on two O, its 6 nearest O (at first 1.88 to 2.15 Å away) move by up to 0.3 Å outwards and 0.6 Å inwards, and two O have formed a bond of 1.34 Å. At a charge of −1, one O atom nearby moves 1.7 Å, into the empty site, and then has 2 O at 1.47 to 1.50 Å. At a charge of 0, with one unpaired electron and 91% of the atoms' spin on three O, one O atom nearby moves 1.7 Å, into the empty site, and then has 2 O at 1.35 to 1.38 Å.", "At a charge of +1 it or the atoms near it can rearrange, but the best such structure that was found misses being stable by 0.06 eV where it comes nearest: one O atom nearby moves 1.3 Å towards the site, and then has 2 O at 1.41 to 1.51 Å, while one other O atom moves 1.3 Å towards the site, and 4 atoms have between them formed 3 O–O bonds of 1.41 to 1.51 Å.", "At a charge of −1 at least one starting structure didn't settle, or rearranged the whole cell, and is left out. At a charge of −3 or above, the vacancy's holes can bond the anions around it in many ways. So further starting structures brought those anions together, or moved one towards the empty site. The most promising new structures, if any, were also relaxed in r²SCAN, and count where it finds them clearly lower. A still lower one isn't ruled out. At a charge of −5 the correction for the cell's size is 3.8 eV. It takes the charge as a point, and hasn't been tested here at so high a charge, so what rests on that state is less sure than usual.", "At a charge of +2, but for the move of the valence-band top to HSE06's, holes are bound hardly more deeply than in the perfect crystal, if at all, and may lie on the host. So that charge isn't counted. With the Fermi level at the conduction-band bottom, Li on Nb's site and a distant vacancy of Li together cost 2.0 eV less by VASP, so there this vacancy may turn into such a pair. Whether a charge more positive than 0 is stable isn't known, since that turns on an energy that this method can't give.", "These numbers aren't settled, and are only for information. With the Fermi level at the valence-band top, the formation energy came out at 1.40 eV at a charge of +3, 2.44 eV at +2 and 3.80 eV at +1. Counted from the valence-band top, the runs put the level (+3/+2) at 1.04 eV and the level (+2/0) at 1.30 eV.", "O₂ is taken as no richer than at 1000 K and 1 bar, and all else is at 0 K. With the Fermi level near enough to the conduction-band bottom its energy is below zero, so it would form until it had pushed the Fermi level back.", "The size correction reaches 3.8 eV, so the energy at a charge of −4 and −5 is less sure. Only the nearest neighbours are listed, so longer bonds may be left out. In such a compound of Nb, HSE06's gap may be too wide as well as too narrow, and the levels' depths err with it. The edges' error also passes into the formation energies of charged states, and of those with a shallow or localised carrier.", "Separate calculations, on this crystal or similar ones, suggest that, at a charge of −3, −4 or −5, the vacancy may have a lower structure than this search found, in which an atom of another element has left its own site for the empty one. So the values that this is estimated to change most aren't given, and others may be off by some tenths of an eV. The other values and notes are for the structures that were found, which may persist behind a barrier that wasn't calculated.", "The remaining notes are on the crystal's structure and ground state.", "The crystal lies 6 meV per atom above another structure of this formula, a measured one (COD 2009724) in space group I-43m."]}, "run_times": {"this_property": ["Our DFT code, r²SCAN single point (16 atoms, 60 k-points): 5 s on 4 vCPUs (Intel Xeon).", "Our DFT code, HSE06 single point with band energies (16 atoms, 45 k-points, bands at 6 k-points): 29 s on 16 vCPUs (AMD EPYC).", "Our DFT code, r²SCAN single point with band energies (16 atoms, 144 k-points, bands at 4 k-points): 9 s on 4 vCPUs (Intel Xeon).", "Our DFT code, r²SCAN DFPT Γ-point phonons, permittivity and Born charges with their ground state (16 atoms, 60 k-points, further k-points of its own for the field's response): 24 s on 16 vCPUs (AMD EPYC).", "pydefect, finite-size charge corrections, 93 runs: 1 to 4 s each on 4 vCPUs, summing to 3.3 min.", "Our DFT code, r²SCAN single point, 10 runs (1 k-point): from 14 s (96 atoms) to 2.2 min (95 atoms, spin-polarised, charged cell) on 4 vCPUs (Intel Xeon), summing to 9.6 min.", "Its runs, timed or not, include those on the perfect crystal, and any on an element, but not those behind its hull of competing phases."]}}